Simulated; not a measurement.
{"formula": "CsMnHP3O10", "space_group": "C2", "property": "lattice thermal conductivity", "of": {"temperature_K": 300}, "method": {"name": "harmonic phonons by finite displacements in r²SCAN+U", "program": "Our DFT code for the forces and phonopy 4.13 for the interpolation, with our own scripts for the force constants and sums", "known_error": "In our tests of r²SCAN, 11 of 136 crystals with a measured structure had an imaginary mode, and in 7 crystals whose lowest mode was at 20i to 73i cm⁻¹, VASP's lay within 9 cm⁻¹ of it."}, "notes": ["The remaining notes are on the crystal's structure and ground state.", "In our tests on oxides, the gap in r²SCAN with a U missed measured ones by 0.5 eV on average, and was about as often too wide as too narrow.", "r²SCAN+U can choose the wrong magnetic order, or give one to a crystal that really has none."], "caution": "Some of these results are doubtful; see the notes after them.", "values": {"conductivity_W_per_m_K": null}, "structure": {"cell": {"a": 8.998, "b": 8.678, "c": 6.55, "beta": 113.43}, "sites": [["Cs", "2a", 0, 0, 0], ["Mn", "2b", 0, 0.6671, 0.5], ["H", "2b", 0, 0.2516, 0.5], ["P", "2a", 0, 0.5675, 0], ["P", "4c", 0.177, 0.3836, 0.3931], ["O", "4c", 0.0532, 0.2563, 0.359], ["O", "4c", 0.0653, 0.6553, 0.8584], ["O", "4c", 0.1414, 0.4526, 0.1493], ["O", "4c", 0.1492, 0.8314, 0.5204], ["O", "4c", 0.1634, 0.5139, 0.5408]], "relaxed_in": "r²SCAN+U (U = 1.7 eV on Mn)", "starting_structure": "a measured one from the Crystallography Open Database"}, "ground_state": {"method": "r²SCAN+U", "program": "our DFT code", "energy_above_hull_meV_per_atom": 0, "magnetic_order": "antiferromagnetic"}, "notes_on_the_results": {"notes": ["No conductivity was calculated, since the Boltzmann equation needs every phonon to be real.", "There are imaginary modes at 6 of the 6 wavevectors that were calculated. The lowest calculated mode is 448i cm⁻¹ at Γ. It has 59% of its kinetic energy on H, 27% on P and 13% on O. H moves furthest. So the crystal would distort at 0 K, unless zero-point motion prevents it. Heat can make such a structure stable, which harmonic phonons can't show."]}, "run_times": {"this_property": ["Our DFT code, r²SCAN+U single point, 223 runs (spin-polarised): from 15 s (32 atoms, 48 k-points) to 73 s (64 atoms, 24 k-points) on 16 vCPUs, summing to 2.3 h.", "Our DFT code, PBEsol+U single point, 2 runs (32 atoms, 24 k-points, spin-polarised): 26 to 29 s each on 4 vCPUs (AMD EPYC).", "Our DFT code, PBEsol+U single point (32 atoms, 96 k-points, spin-polarised): 30 s on 16 vCPUs (AMD EPYC).", "Our DFT code, PBEsol+U search for the lowest filling of the orbitals (32 atoms, 9 k-points, spin-polarised, light settings): 23 s on 4 vCPUs (AMD EPYC).", "Our DFT code, PBEsol+U relaxation (32 atoms, 24 k-points, spin-polarised, 8 steps): 27 s on 16 vCPUs (AMD EPYC).", "Our DFT code, PBEsol+U single point with band energies, 2 runs (32 atoms, 96 k-points, spin-polarised): 33 s (bands at 22 k-points) and 54 s (bands at 53 k-points) on 16 vCPUs (AMD EPYC).", "Our DFT code, PBEsol+U DFPT permittivity and Born charges with their ground state (32 atoms, 48 k-points, further k-points of its own for the field's response, spin-polarised): 87 s on 16 vCPUs (AMD EPYC).", "phonopy, phonon spectrum and thermal properties from given force constants (16 atoms): 12 s on 4 vCPUs (Intel Xeon).", "phonopy, phonon density of states from given force constants (16 atoms): 5 s on 4 vCPUs (Intel Xeon).", "Together these used 38 vCPU-hours."]}}